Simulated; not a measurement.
{"formula": "CaAgAsO4", "space_group": "Cmcm", "property": "Seebeck coefficient against doping and temperature", "of": {"carriers": "electrons"}, "method": {"name": "Boltzmann equation at a constant relaxation time, on HSE06's bands with spin–orbit coupling, as our own script fitted them to its levels and r²SCAN's", "program": "The DFT code and BoltzTraP2 26.3.1", "known_error": "In our only tests with gaps over 1 eV in r²SCAN, on three oxides and TiCoSb, whose gaps reach 2.2 eV, it fell short of all 14 measured coefficients, typically by a third."}, "notes": ["BoltzTraP2 interpolated the bands from 211 k-points that symmetry leaves distinct, and misses further points near the edges by about 1 meV.", "Each mass is that of one parabolic band with as many electrons and the same conductivity or Seebeck coefficient.", "The values without an axis are for grains of all orientations side by side.", "While one sign of carrier conducts, the coefficient depends on how the relaxation time changes with energy, and not on its length. The second set of values has scattering in proportion to the density of states, which in doped crystals missed measurements by more, nearly always falling short, and sometimes had the wrong sign.", "The highest power factor is sought among the dopings of 10¹⁷ to 10²¹ per cm³ that give the coefficient the carriers' own sign, and leave the Fermi level within 0.5 eV of the gap.", "Doping only moves the Fermi level in the static crystal's bands, which is crude at 10²¹ per cm³. Phonon drag and polarons are left out, and whether the crystal can be so doped or so heated isn't calculated.", "The remaining notes are on the crystal's structure and ground state.", "r²SCAN puts Cu's and Ag's filled d levels too high, so such a compound's gap is typically 0.8 to 1.5 eV too narrow, and can close."], "caution": "Some of these results are doubtful; see the notes after them.", "structure": {"cell": {"a": 5.834, "b": 9.414, "c": 7.067}, "sites": [["Ag", "4c", 0, 0.3139, 0.25], ["Ca", "4a", 0, 0, 0], ["As", "4c", 0, 0.6531, 0.25], ["O", "8f", 0, 0.2415, 0.5581], ["O", "8g", 0.2337, 0.5437, 0.25]], "relaxed_in": "r²SCAN", "starting_structure": "a calculated one from the Materials Project"}, "values": {"net_doping_per_cm3": [1e+18, 1e+19, 1e+20, 1e+21], "seebeck_coefficient_microvolt_per_K": {"300 K": [-372, -185, -55, null], "600 K": [-462, -268, -103, null], "900 K": [-516, -320, -142, null]}, "seebeck_coefficient_with_scattering_by_density_of_states_microvolt_per_K": {"300 K": [-323, -144, -34, null], "600 K": [-414, -222, -70, null], "900 K": [-466, -271, -101, null]}, "seebeck_coefficient_by_axis_microvolt_per_K": {"a": {"300 K": [-373, -185, -55, null], "600 K": [-463, -268, -103, null], "900 K": [-516, -320, -142, null]}, "b": {"300 K": [-372, -185, -55, null], "600 K": [-463, -268, -103, null], "900 K": [-516, -320, -142, null]}, "c": {"300 K": [-372, -185, -55, null], "600 K": [-462, -268, -103, null], "900 K": [-516, -320, -141, null]}}, "conductivity_over_relaxation_time_1e18_per_ohm_m_s": {"300 K": [0.072, 0.72, 6.8, null], "600 K": [0.07, 0.7, 6.7, null], "900 K": [0.069, 0.68, 6.6, null]}, "conductivity_over_relaxation_time_by_axis_1e18_per_ohm_m_s": {"a": {"300 K": [0.059, 0.58, 5.5, null], "600 K": [0.057, 0.57, 5.5, null], "900 K": [0.056, 0.56, 5.4, null]}, "b": {"300 K": [0.068, 0.67, 6.4, null], "600 K": [0.066, 0.66, 6.3, null], "900 K": [0.064, 0.64, 6.2, null]}, "c": {"300 K": [0.09, 0.9, 8.5, null], "600 K": [0.088, 0.87, 8.4, null], "900 K": [0.086, 0.85, 8.2, null]}}, "fermi_level_above_the_conduction_band_bottom_eV": {"300 K": [-0.04, 0.03, 0.19, null], "600 K": [-0.15, -0.02, 0.18, null], "900 K": [-0.27, -0.08, 0.16, null]}, "conductivity_mass_in_electron_masses": {"300 K": [0.39, 0.39, 0.41, null], "600 K": [0.4, 0.4, 0.42, null], "900 K": [0.41, 0.41, 0.43, null]}, "seebeck_mass_in_electron_masses": {"300 K": [0.39, 0.39, 0.4, null], "600 K": [0.39, 0.39, 0.4, null], "900 K": [0.4, 0.4, 0.4, null]}, "highest_power_factor_over_relaxation_time_1e10_W_per_m_K2_s": {"300 K": 2.6, "600 K": 7.3, "900 K": 13}, "doping_at_that_power_factor_per_cm3": {"300 K": 2e+19, "600 K": 6e+19, "900 K": 1e+20}, "seebeck_coefficient_at_that_power_factor_microvolt_per_K": {"300 K": -131, "600 K": -130, "900 K": -134}, "gap_of_these_bands_eV": 3.09}, "ground_state": {"method": "r²SCAN", "program": "dft", "energy_above_hull_meV_per_atom": 0, "magnetic_order": "none"}, "notes_on_the_results": {"notes": ["The bands are r²SCAN's, corrected by a fit to HSE06's own levels at 38 k-points. Near the edges the fit misses a point that is left out of it by about 1 meV, on average.", "The bands have a gap of 3.09 eV, against a gap of 1.89 eV in r²SCAN with spin–orbit coupling.", "Within 0.3 eV of their bottom, the conduction bands have minima at Γ (one valley).", "A null Seebeck coefficient at one doping is where the Fermi level would lie over 0.5 eV beyond the gap, which wasn't calculated."]}, "run_times": {"this_property": ["r²SCAN+SOC single point with band energies, 7 runs (14 atoms, 48 k-points): from 11 s (bands at 8 k-points) to 29 s (bands at 72 k-points) on 16 vCPUs (AMD EPYC), summing to 2.2 min.", "Gaussian-process model of a hybrid's correction to the bands, 3 runs: 1 s each on 4 vCPUs (AMD EPYC), summing to 3 s.", "HSE06+SOC single point with band energies, 2 runs (14 atoms, 3×3×3 k-mesh, light settings): 72 s (bands at 12 k-points) and 86 s (bands at 18 k-points) on 16 vCPUs (AMD EPYC).", "BoltzTraP2, band interpolation and Boltzmann transport (14 atoms, 7 bands, 211 irreducible k-points): 4 s on 4 vCPUs (AMD EPYC).", "BoltzTraP2, band interpolation and search for valleys (14 atoms, 7 bands, 211 irreducible k-points): 2 s on 4 vCPUs (AMD EPYC).", "Together these used 78 vCPU-minutes."]}}